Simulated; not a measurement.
{"formula": "V2O5", "space_group": "Cmcm", "property": "point defect", "of": {"defect": "Ti on V's site"}, "method": {"name": "r²SCAN+rVV10 supercell at one k-point, searched from several starting structures in PBEsol, corrected for its size, and set against HSE06's band edges", "program": "VASP 6.6.1, with our DFT code for the band edges and the permittivity, and pydefect 0.10.1 for the correction", "known_error": "Twenty-four acceptors' levels were 0.26 eV from measured ones on average, and mostly too deep; formation energies were 0.5 eV off for Schottky and Frenkel pairs, nearly all in halides, and a like calculation of neutral oxygen vacancies was 0.8 eV off."}, "notes": ["Charges from +3 to −1 were calculated, in a supercell of 70 atoms whose images lie 9.7 Å apart. There, at one mean-value k-point, away from Γ, VASP relaxed 17 defect structures with PBEsol, and then, with r²SCAN+rVV10, the best at each charge that the defect held. A relaxation stops, often at its first step in the second functional, once it is predicted to gain under 4 meV more in the first or 8 meV in the second, and that gain is counted. One that runs out of steps may have up to 50 meV left. The size correction (after Kumagai and Oba) uses a static permittivity of 3.4 to 17.3 by axis.", "The remaining notes are on the crystal's structure and ground state.", "In our tests on thirteen oxides of pentavalent V, the gap in r²SCAN was from 13% narrower than the measured one to 30% wider, and more often wider."], "caution": "Some of these results are doubtful; see the notes after them.", "structure": {"cell": {"a": 3.529, "b": 9.737, "c": 11.371}, "sites": [["V", "8f", 0, 0.2031, 0.1047], ["O", "4c", 0, 0.2706, 0.25], ["O", "8f", 0, 0.0433, 0.1197], ["O", "8f", 0, 0.2506, 0.5682]], "relaxed_in": "r²SCAN+rVV10", "starting_structure": "a calculated one from the Alexandria database"}, "values": {"host_band_gap_eV": 3.7, "stable_charges": [3, 2, 1, -1], "transition_levels": [{"charges": "+3/+2", "above_valence_band_eV": 0.48, "below_conduction_band_eV": 3.22}, {"charges": "+2/+1", "above_valence_band_eV": 1.67, "below_conduction_band_eV": 2.04}, {"charges": "+1/-1", "above_valence_band_eV": 2.16, "below_conduction_band_eV": 1.54}], "formation_energy_with_fermi_level_at_valence_band_top_eV": {"+3": -2.38, "+2": -1.9, "+1": -0.23, "0": 2.3, "-1": 4.09}, "formation_energy_with_fermi_level_in_mid_gap_eV": 1.62, "growth_for_these_energies": {"chemical_potentials_from_elements_at_0_K_eV": {"Ti": -10.1, "V": -8.16}, "in_equilibrium_with": ["solid V₃O₇ from the Materials Project", "solid TiV₂O₇ from the Materials Project"]}, "unpaired_electrons": {"+3": 0, "+2": 1, "+1": 0, "-1": 0}, "capture_of_a_carrier": {"charge_before": 0, "captures": "electron", "zero_phonon_line_eV": 1.91, "relaxation_energy_eV": 1.25, "mean_phonon_energy_meV": 75, "huang_rhys_factor": 16.5, "classical_barrier_to_nonradiative_capture_eV": 0.09, "emission_peak_if_radiative_eV": null, "emission_width_at_300_K_eV": null}}, "ground_state": {"method": "r²SCAN+rVV10", "program": "our DFT code", "energy_above_hull_meV_per_atom": 58, "magnetic_order": "none"}, "notes_on_the_results": {"notes": ["Aligned by the mean electrostatic potential, HSE06's valence-band top lies 0.62 eV below r²SCAN+rVV10's, and its conduction-band bottom 0.63 eV above r²SCAN+rVV10's, whose gap is 2.46 eV with the supercell's settings. Unless it is said below, a deep level stays put while those edges move, so its depth changes by that edge's shift.", "The level (+1/−1) takes more than one electron at once (negative U), and there the charge 0 lies 0.37 eV higher.", "At a charge of −1, it has 4 O at 1.64 to 1.96 Å, where V had 4 O at 1.57 to 1.87 Å. At a charge of +1, it has 6 O at 1.81 to 2.09 Å, where V had 5 O at 1.57 to 2.02 Å (of which 1 O is now 2.79 Å away), and lies 1.7 Å off the site, and one O atom has moved 2.1 Å off its site, and two O have formed a bond of 1.42 Å. At a charge of +2, with one unpaired electron and 82% of the atoms' spin on two O, it has 6 O at 1.80 to 2.16 Å, where V had 5 O at 1.57 to 2.02 Å (of which 1 O is now 2.79 Å away), and lies 1.8 Å off the site, and one O atom has moved 1.7 Å off its site, and two O have formed a bond of 1.33 Å. At a charge of +3, it has 6 O at 1.83 to 2.21 Å, where V had 5 O at 1.57 to 2.02 Å (of which 1 O is now 2.59 Å away), and lies 1.9 Å off the site, and one O atom has moved 1.6 Å off its site, and two O have formed a bond of 1.42 Å.", "By these energies the crystal can't form from O₂ at 1000 K and 1 bar (−1.10 eV for O), so the growth that needs the least of that gas is taken, whether or not it is the best.", "At a charge of 0 the defect can capture an electron from the conduction-band bottom, which frees 1.91 eV. The atoms then move, by 3.5 amu^½ Å in mass-weighted distance, and give 1.25 eV to phonons, so the emission peaks at 0.66 eV. Of that relaxation, 0.24 eV is the correction for the cell's size, mostly for the ions' polarisation beyond it. The motion and its forces are only those within the cell. By the forces that set off that motion, the phonons' mean energy is 75 meV, and so the Huang–Rhys factor is 17. That makes the band 0.72 eV wide at half its height in the cold, and 0.76 eV at 300 K. The two states' parabolas cross 0.09 eV up, which is the classical barrier to capture without light. Any error in HSE06's gap passes into these energies. This capture is at the level (0/−1), 1.79 eV above the valence-band top and 1.91 eV below the conduction-band bottom. That isn't among the levels above, since the state at a charge of 0 misses being stable by 0.37 eV where it comes nearest. In that state, with one unpaired electron and 74% of the atoms' spin on one O, it has 5 O at 1.83 to 2.01 Å, where V had 5 O at 1.57 to 2.02 Å. Stiff modes rule the phonons' mean energy, so the Huang–Rhys factor is a lower bound. This isn't the light of a transition within Ti's own d or f shells, which wasn't calculated. By these energies so much of what the capture frees goes to phonons that it would hardly give light, so its peak and width are only for information. The electron is taken from its band's edge, though by this method it first traps itself in this crystal, by 0.21 eV, which would lower the zero-phonon line by as much. In our tests in GaN, this method's emission peaks were 0.15 to 0.9 eV too low.", "At a charge of +3 at least one starting structure didn't settle, or rearranged the whole cell, and is left out. Where Ti has a partly filled d or f shell, its levels are less sure, since r²SCAN misplaces such a shell.", "With the Fermi level less than 0.95 eV above the valence-band top its energy is below zero, so it would form until it had pushed the Fermi level back.", "The level (+3/+2) lies inside r²SCAN's own valence band, and would leave the gap if it moved with that edge to HSE06's. By this method, the last hole at a charge of +3 is bound hardly more deeply, if at all, than one that traps itself in the perfect crystal, which gains 0.49 eV with its self-interaction avoided. So it may belong or pass to the host, and that charge may not be stable. This Ti has no valence electron left to give once the defect's charge is −1, so at +1 and +3 the further holes are on the host's atoms. Only the nearest neighbours are listed, so longer bonds may be left out. In such a compound of V, HSE06's gap may be too wide as well as too narrow, and the levels' depths err with it. The edges' error also passes into the formation energies of charged states, and of those with a shallow or localised carrier.", "The remaining notes are on the crystal's structure and ground state.", "The crystal lies 58 meV per atom above another structure of this formula, one from our own calculations in space group P4/n.", "Another structure of this formula, a measured one (COD 2020756) in space group Pmmn, lies 44 meV per atom below the crystal."]}, "run_times": {"this_property": ["Our DFT code, r²SCAN single point, 2 runs (14 atoms): 4 s (48 k-points) and 14 s (192 k-points) on 4 vCPUs (AMD EPYC).", "Our DFT code, r²SCAN single point with band energies, 4 runs (14 atoms, 48 k-points): from 6 s (bands at 10 k-points) to 15 s (bands at 77 k-points) on 4 vCPUs (AMD EPYC), summing to 40 s.", "Our DFT code, HSE06 single point with band energies (14 atoms, 54 k-points, bands at 5 k-points): 76 s on 16 vCPUs (AMD EPYC).", "Our DFT code, r²SCAN single point with band energies (14 atoms, 96 k-points, bands at 4 k-points): 9 s on 4 vCPUs (AMD EPYC).", "Our DFT code, r²SCAN DFPT Γ-point phonons, permittivity and Born charges with their ground state (14 atoms, 80 k-points, further k-points of its own for the field's response): 30 s on 16 vCPUs (Intel Xeon).", "pydefect, finite-size charge corrections, 20 runs: 2 to 3 s each on 4 vCPUs (AMD EPYC), summing to 53 s.", "Its runs, timed or not, include those on the perfect crystal, and any on an element, but not those behind its hull of competing phases."]}}